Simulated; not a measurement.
{"material": "amorphous BScO₃ on 4H-SiC", "family": "amorphous insulators on GaN and silicon carbide", "design": {"channel": "4H-SiC", "host": "Sc", "guest": "B", "share": 0.5, "nitrogen": 0}, "what": "one periodic stack of amorphous BScO₃ and 4H-SiC(0001), with two interfaces", "formula": "Sc22B22C120H24O78Si120", "method": "Quenched from the melt with the learned potential PET-MAD, and partly relaxed in r²SCAN with the channel's inner planes held. The barriers use this stack's line-up, HSE06 edges for the channel, and dielectric-dependent PBE0 edges for the vibrating glass. The channel is two mirrored halves, whose backs are capped with hydrogen and face each other across a gap.", "check_against_measurements": {"summary": "Barriers for holes were compared with 18 photoemission values from three groups, mostly of simple oxides on GaN. A change of insulator within one group's values was 0.63 eV off, against 1.03 eV for predicting no change, but among the metal oxides alone it was hardly better than predicting no change. Barriers for electrons failed the same check (1.6 eV off, no better than no change), and oxynitrides, the interface's own dipole and the other properties are unchecked.", "properties": {"barrier for holes": {"bar": "missed, with an error in a change of 0.63 eV, where 0.5 was allowed and predicting no change gives 1.03", "least_change_taken_as_resolved": "0.65 eV"}}, "failed": {"barrier for electrons": "an error in a change of 1.63 eV, against a bar of 0.50 and 1.60 for predicting no change"}}, "known_limit": "Against 12 measured cases on GaN and SiC, ten of this method's conduction edges were within about 0.8 eV, as often high as low. MgO's was about 3 eV too low, and that of an oxide of Al and Ti 1.5 eV too high. So a change in the barrier for electrons between insulators was no better than predicting none.", "caveats": ["By our own rule, a cell is partly crystallised if its cations' strongest Bragg peak is over half a perfect crystal's. Glassy ones have 0.15 to 0.4 of it, and some lie between.", "The hybrid's gaps of these glasses can miss those of real films by about 2 eV either way. Silica's is 9.9 eV against a measured 8.9 (Afanas'ev and Stesmans, 2000), and MgO's barriers on GaN are 2.3 eV for holes and 0.1 for electrons, against a measured 1.2 and 2.8 (Supardan and colleagues, 2019)."], "quench_ps": 14.7, "partly_crystallised": false, "strongest_bragg_peak_of_the_cations": 0.154, "barriers_ev": {"electrons": 1.072, "holes": 3.288}, "r2scan_gap_at_one_k_point_ev": 1.994, "largest_force_left_ev_angstrom": 0.065, "structure_from_learned_potential": {"lattice_angstrom": [[9.228, 5.328, 0.0], [-9.228, 5.328, 0.0], [0.0, 0.0, 45.322]], "sites_fractional": [["Si", 0.9948, 0.4976, 0.6046], ["Si", 0.1654, 0.8368, 0.6053], ["Si", 0.9994, 0.0019, 0.6042], ["Si", 0.1682, 0.3351, 0.6053], ["Si", 0.3284, 0.6667, 0.6052], ["Si", 0.3297, 0.1698, 0.6068], ["Si", 0.5027, 0.5051, 0.6049], ["Si", 0.6685, 0.8401, 0.606], ["Si", 0.505, 0.0022, 0.6057], ["Si", 0.6614, 0.3328, 0.6039], ["Si", 0.8331, 0.6674, 0.6047], ["Si", 0.8292, 0.1661, 0.6025], ["C", 0.1624, 0.6671, 0.5912], ["C", 0.3363, 0.0039, 0.5928], ["C", 0.1663, 0.1688, 0.5907], ["C", 0.3333, 0.5028, 0.5911], ["C", 0.4986, 0.8332, 0.5916], ["C", 0.496, 0.3346, 0.591], ["C", 0.6687, 0.6728, 0.5918], ["C", 0.8325, 0.0012, 0.5901], ["C", 0.6638, 0.1673, 0.5896], ["C", 0.8305, 0.5, 0.5906], ["C", 0.9993, 0.834, 0.5908], ["C", 0.9997, 0.3331, 0.5912], ["Si", 0.1658, 0.6668, 0.5495], ["Si", 0.3344, 0.0012, 0.5501], ["Si", 0.167, 0.1674, 0.5494], ["Si", 0.3333, 0.5004, 0.5495], ["Si", 0.4997, 0.8331, 0.5496], ["Si", 0.4986, 0.333, 0.5495], ["Si", 0.6671, 0.6683, 0.5496], ["Si", 0.833, 0.9998, 0.5489], ["Si", 0.6654, 0.1663, 0.5487], ["Si", 0.833, 0.5002, 0.5491], ["Si", 0.9998, 0.8331, 0.5493], ["Si", 0.0003, 0.3332, 0.5492], ["C", 0.1667, 0.5, 0.5353], ["C", 0.3333, 0.8333, 0.5353], ["C", 0.1667, 1.0, 0.5353], ["C", 0.3333, 0.3333, 0.5353], ["C", 0.5, 0.6667, 0.5353], ["C", 0.5, 0.1667, 0.5353], ["C", 0.6667, 0.5, 0.5353], ["C", 0.8333, 0.8333, 0.5353], ["C", 0.6667, 1.0, 0.5353], ["C", 0.8333, 0.3333, 0.5353], ["C", 0.0, 0.6667, 0.5353], ["C", 0.0, 0.1667, 0.5353], ["Si", 0.1667, 0.5, 0.4935], ["Si", 0.3333, 0.8333, 0.4935], ["Si", 0.1667, 1.0, 0.4935], ["Si", 0.3333, 0.3333, 0.4935], ["Si", 0.5, 0.6667, 0.4935], ["Si", 0.5, 0.1667, 0.4935], ["Si", 0.6667, 0.5, 0.4935], ["Si", 0.8333, 0.8333, 0.4935], ["Si", 0.6667, 1.0, 0.4935], ["Si", 0.8333, 0.3333, 0.4935], ["Si", 0.0, 0.6667, 0.4935], ["Si", 0.0, 0.1667, 0.4935], ["C", 0.1667, 0.6667, 0.4796], ["C", 0.3333, 0.0, 0.4796], ["C", 0.1667, 0.1667, 0.4796], ["C", 0.3333, 0.5, 0.4796], ["C", 0.5, 0.8333, 0.4796], ["C", 0.5, 0.3333, 0.4796], ["C", 0.6667, 0.6667, 0.4796], ["C", 0.8333, 0.0, 0.4796], ["C", 0.6667, 0.1667, 0.4796], ["C", 0.8333, 0.5, 0.4796], ["C", 0.0, 0.8333, 0.4796], ["C", 0.0, 0.3333, 0.4796], ["Si", 0.1667, 0.6667, 0.438], ["Si", 0.3333, 0.0, 0.438], ["Si", 0.1667, 0.1667, 0.438], ["Si", 0.3333, 0.5, 0.438], ["Si", 0.5, 0.8333, 0.438], ["Si", 0.5, 0.3333, 0.438], ["Si", 0.6667, 0.6667, 0.438], ["Si", 0.8333, 0.0, 0.438], ["Si", 0.6667, 0.1667, 0.438], ["Si", 0.8333, 0.5, 0.438], ["Si", 0.0, 0.8333, 0.438], ["Si", 0.0, 0.3333, 0.438], ["C", 1.0, 0.5, 0.4242], ["C", 0.1667, 0.8333, 0.4242], ["C", 0.0, 0.0, 0.4242], ["C", 0.1667, 0.3333, 0.4242], ["C", 0.3333, 0.6667, 0.4242], ["C", 0.3333, 0.1667, 0.4242], ["C", 0.5, 0.5, 0.4242], ["C", 0.6667, 0.8333, 0.4242], ["C", 0.5, 1.0, 0.4242], ["C", 0.6667, 0.3333, 0.4242], ["C", 0.8333, 0.6667, 0.4242], ["C", 0.8333, 0.1667, 0.4242], ["Si", 1.0, 0.5, 0.3824], ["Si", 0.1667, 0.8333, 0.3824], ["Si", 0.0, 0.0, 0.3824], ["Si", 0.1667, 0.3333, 0.3824], ["Si", 0.3333, 0.6667, 0.3824], ["Si", 0.3333, 0.1667, 0.3824], ["Si", 0.5, 0.5, 0.3824], ["Si", 0.6667, 0.8333, 0.3824], ["Si", 0.5, 1.0, 0.3824], ["Si", 0.6667, 0.3333, 0.3824], ["Si", 0.8333, 0.6667, 0.3824], ["Si", 0.8333, 0.1667, 0.3824], ["C", 0.1667, 0.6667, 0.3685], ["C", 0.3333, 0.0, 0.3685], ["C", 0.1667, 0.1667, 0.3685], ["C", 0.3333, 0.5, 0.3685], ["C", 0.5, 0.8333, 0.3685], ["C", 0.5, 0.3333, 0.3685], ["C", 0.6667, 0.6667, 0.3685], ["C", 0.8333, 0.0, 0.3685], ["C", 0.6667, 0.1667, 0.3685], ["C", 0.8333, 0.5, 0.3685], ["C", 0.0, 0.8333, 0.3685], ["C", 0.0, 0.3333, 0.3685], ["H", 0.1667, 0.6667, 0.3449], ["H", 0.3333, 0.0, 0.3449], ["H", 0.1667, 0.1667, 0.3449], ["H", 0.3333, 0.5, 0.3449], ["H", 0.5, 0.8333, 0.3449], ["H", 0.5, 0.3333, 0.3449], ["H", 0.6667, 0.6667, 0.3449], ["H", 0.8333, 0.0, 0.3449], ["H", 0.6667, 0.1667, 0.3449], ["H", 0.8333, 0.5, 0.3449], ["H", 0.0, 0.8333, 0.3449], ["H", 0.0, 0.3333, 0.3449], ["Si", 0.9959, 0.4979, 0.0008], ["Si", 0.1687, 0.8312, 0.9981], ["Si", 1.0, 0.0004, 0.0073], ["Si", 0.1641, 0.3359, 0.9989], ["Si", 0.3275, 0.6644, 0.9996], ["Si", 0.3402, 0.168, 0.9983], ["Si", 0.4978, 0.4995, 0.0003], ["Si", 0.6619, 0.8284, 0.9978], ["Si", 0.4977, 0.9991, 0.9979], ["Si", 0.6663, 0.3337, 0.001], ["Si", 0.83, 0.668, 0.9992], ["Si", 0.8304, 0.1676, 0.9998], ["C", 0.1629, 0.6658, 0.014], ["C", 0.3308, 0.9988, 0.0131], ["C", 0.1694, 0.1686, 0.0121], ["C", 0.3313, 0.4996, 0.014], ["C", 0.4979, 0.832, 0.0125], ["C", 0.499, 0.3337, 0.0141], ["C", 0.6643, 0.666, 0.0139], ["C", 0.8306, 0.9982, 0.0129], ["C", 0.6638, 0.165, 0.0141], ["C", 0.832, 0.5024, 0.0141], ["C", 0.0016, 0.8331, 0.0131], ["C", 0.9981, 0.3321, 0.0142], ["Si", 0.1665, 0.6669, 0.0554], ["Si", 0.3333, 0.9997, 0.0548], ["Si", 0.1682, 0.1678, 0.0556], ["Si", 0.3331, 0.5005, 0.0553], ["Si", 0.4995, 0.8329, 0.0546], ["Si", 0.4999, 0.3332, 0.0555], ["Si", 0.6656, 0.6661, 0.0553], ["Si", 0.8319, 0.9994, 0.0558], ["Si", 0.6658, 0.1662, 0.0553], ["Si", 0.8328, 0.5003, 0.0555], ["Si", 0.0007, 0.8326, 0.0559], ["Si", 0.9998, 0.3337, 0.0555], ["C", 0.1667, 0.5, 0.0693], ["C", 0.3333, 0.8333, 0.0693], ["C", 0.1667, 1.0, 0.0693], ["C", 0.3333, 0.3333, 0.0693], ["C", 0.5, 0.6667, 0.0693], ["C", 0.5, 0.1667, 0.0693], ["C", 0.6667, 0.5, 0.0693], ["C", 0.8333, 0.8333, 0.0693], ["C", 0.6667, 1.0, 0.0693], ["C", 0.8333, 0.3333, 0.0693], ["C", 0.0, 0.6667, 0.0693], ["C", 0.0, 0.1667, 0.0693], ["Si", 0.1667, 0.5, 0.1111], ["Si", 0.3333, 0.8333, 0.1111], ["Si", 0.1667, 1.0, 0.1111], ["Si", 0.3333, 0.3333, 0.1111], ["Si", 0.5, 0.6667, 0.1111], ["Si", 0.5, 0.1667, 0.1111], ["Si", 0.6667, 0.5, 0.1111], ["Si", 0.8333, 0.8333, 0.1111], ["Si", 0.6667, 1.0, 0.1111], ["Si", 0.8333, 0.3333, 0.1111], ["Si", 0.0, 0.6667, 0.1111], ["Si", 0.0, 0.1667, 0.1111], ["C", 0.1667, 0.6667, 0.125], ["C", 0.3333, 0.0, 0.125], ["C", 0.1667, 0.1667, 0.125], ["C", 0.3333, 0.5, 0.125], ["C", 0.5, 0.8333, 0.125], ["C", 0.5, 0.3333, 0.125], ["C", 0.6667, 0.6667, 0.125], ["C", 0.8333, 0.0, 0.125], ["C", 0.6667, 0.1667, 0.125], ["C", 0.8333, 0.5, 0.125], ["C", 0.0, 0.8333, 0.125], ["C", 0.0, 0.3333, 0.125], ["Si", 0.1667, 0.6667, 0.1667], ["Si", 0.3333, 0.0, 0.1667], ["Si", 0.1667, 0.1667, 0.1667], ["Si", 0.3333, 0.5, 0.1667], ["Si", 0.5, 0.8333, 0.1667], ["Si", 0.5, 0.3333, 0.1667], ["Si", 0.6667, 0.6667, 0.1667], ["Si", 0.8333, 0.0, 0.1667], ["Si", 0.6667, 0.1667, 0.1667], ["Si", 0.8333, 0.5, 0.1667], ["Si", 0.0, 0.8333, 0.1667], ["Si", 0.0, 0.3333, 0.1667], ["C", 1.0, 0.5, 0.1804], ["C", 0.1667, 0.8333, 0.1804], ["C", 0.0, 0.0, 0.1804], ["C", 0.1667, 0.3333, 0.1804], ["C", 0.3333, 0.6667, 0.1804], ["C", 0.3333, 0.1667, 0.1804], ["C", 0.5, 0.5, 0.1804], ["C", 0.6667, 0.8333, 0.1804], ["C", 0.5, 1.0, 0.1804], ["C", 0.6667, 0.3333, 0.1804], ["C", 0.8333, 0.6667, 0.1804], ["C", 0.8333, 0.1667, 0.1804], ["Si", 1.0, 0.5, 0.2222], ["Si", 0.1667, 0.8333, 0.2222], ["Si", 0.0, 0.0, 0.2222], ["Si", 0.1667, 0.3333, 0.2222], ["Si", 0.3333, 0.6667, 0.2222], ["Si", 0.3333, 0.1667, 0.2222], ["Si", 0.5, 0.5, 0.2222], ["Si", 0.6667, 0.8333, 0.2222], ["Si", 0.5, 1.0, 0.2222], ["Si", 0.6667, 0.3333, 0.2222], ["Si", 0.8333, 0.6667, 0.2222], ["Si", 0.8333, 0.1667, 0.2222], ["C", 0.1667, 0.6667, 0.2361], ["C", 0.3333, 0.0, 0.2361], ["C", 0.1667, 0.1667, 0.2361], ["C", 0.3333, 0.5, 0.2361], ["C", 0.5, 0.8333, 0.2361], ["C", 0.5, 0.3333, 0.2361], ["C", 0.6667, 0.6667, 0.2361], ["C", 0.8333, 0.0, 0.2361], ["C", 0.6667, 0.1667, 0.2361], ["C", 0.8333, 0.5, 0.2361], ["C", 0.0, 0.8333, 0.2361], ["C", 0.0, 0.3333, 0.2361], ["H", 0.1667, 0.6667, 0.2597], ["H", 0.3333, 0.0, 0.2597], ["H", 0.1667, 0.1667, 0.2597], ["H", 0.3333, 0.5, 0.2597], ["H", 0.5, 0.8333, 0.2597], ["H", 0.5, 0.3333, 0.2597], ["H", 0.6667, 0.6667, 0.2597], ["H", 0.8333, 0.0, 0.2597], ["H", 0.6667, 0.1667, 0.2597], ["H", 0.8333, 0.5, 0.2597], ["H", 0.0, 0.8333, 0.2597], ["H", 0.0, 0.3333, 0.2597], ["O", 0.9654, 0.77, 0.8126], ["O", 0.8529, 0.5499, 0.6856], ["O", 0.2302, 0.3127, 0.7459], ["Sc", 0.5267, 0.3575, 0.936], ["B", 0.4997, 0.0305, 0.8743], ["Sc", 0.1302, 0.6309, 0.9347], ["O", 0.9911, 0.074, 0.85], ["O", 0.0032, 0.8576, 0.7473], ["B", 0.9284, 0.9232, 0.7553], ["O", 0.9814, 0.4757, 0.6406], ["O", 0.4164, 0.3801, 0.8616], ["O", 0.6721, 0.5663, 0.9136], ["B", 0.8859, 0.1403, 0.6874], ["B", 0.9954, 0.7232, 0.8959], ["O", 0.9659, 0.2843, 0.8605], ["O", 0.1437, 0.7579, 0.8975], ["O", 0.0023, 0.0019, 0.6394], ["Sc", 0.1098, 0.7956, 0.7782], ["Sc", 0.7594, 0.992, 0.7846], ["O", 0.3643, 0.1781, 0.9623], ["O", 0.139, 0.2924, 0.8251], ["O", 0.8599, 0.1672, 0.9048], ["O", 0.2265, 0.0013, 0.7957], ["O", 0.6677, 0.824, 0.9624], ["B", 0.6811, 0.0122, 0.6514], ["O", 0.316, 0.5118, 0.6899], ["O", 0.1872, 0.0417, 0.916], ["B", 0.2414, 0.6523, 0.818], ["B", 0.3149, 0.3375, 0.8837], ["B", 0.2273, 0.4363, 0.755], ["O", 0.512, 0.5111, 0.6404], ["O", 0.6537, 0.2713, 0.7049], ["O", 0.632, 0.1174, 0.8582], ["Sc", 0.8271, 0.3179, 0.9393], ["O", 0.168, 0.3407, 0.9634], ["O", 0.825, 0.1703, 0.9645], ["B", 0.8495, 0.6591, 0.6698], ["Sc", 0.3097, 0.8254, 0.6663], ["B", 0.7624, 0.5108, 0.9105], ["O", 0.7961, 0.1484, 0.6383], ["O", 0.6721, 0.3414, 0.9651], ["O", 0.0059, 0.4163, 0.9081], ["Sc", 0.0141, 0.3762, 0.8099], ["Sc", 0.2606, 0.6896, 0.8722], ["B", 0.8542, 0.0346, 0.9103], ["O", 0.1702, 0.2787, 0.8789], ["O", 0.5903, 0.3691, 0.8309], ["O", 0.531, 0.9933, 0.6429], ["O", 0.8373, 0.6922, 0.9643], ["O", 0.2854, 0.6116, 0.9082], ["O", 0.2696, 0.2175, 0.7008], ["O", 0.1274, 0.4291, 0.7738], ["O", 0.1963, 0.9231, 0.6986], ["Sc", 0.749, 0.8598, 0.6987], ["Sc", 0.1402, 0.4863, 0.6695], ["O", 0.9589, 0.8314, 0.905], ["O", 0.6737, 0.902, 0.8237], ["B", 0.4549, 0.321, 0.8398], ["O", 0.3404, 0.1929, 0.8261], ["O", 0.467, 0.0631, 0.9004], ["O", 0.242, 0.8333, 0.7428], ["O", 0.4186, 0.9254, 0.7067], ["Sc", 0.676, 0.2506, 0.8211], ["Sc", 0.4765, 0.8809, 0.8161], ["O", 0.3659, 0.3662, 0.9118], ["B", 0.9593, 0.301, 0.8913], ["Sc", 0.1256, 0.0404, 0.6731], ["Sc", 0.366, 0.3723, 0.6662], ["B", 0.9488, 0.7216, 0.8384], ["O", 0.554, 0.9082, 0.772], ["O", 0.3077, 0.6666, 0.6413], ["O", 0.6983, 0.3635, 0.91], ["O", 0.9589, 0.596, 0.7558], ["O", 0.9549, 0.023, 0.9275], ["O", 0.3314, 0.5677, 0.7424], ["Sc", 0.7651, 0.7665, 0.9327], ["Sc", 0.7983, 0.3452, 0.6674], ["O", 0.2621, 0.7469, 0.7954], ["Sc", 0.0171, 0.7094, 0.7134], ["O", 0.4829, 0.9978, 0.9628], ["O", 0.1732, 0.8517, 0.6413], ["O", 0.8293, 0.6615, 0.6407], ["O", 0.7505, 0.9201, 0.8955], ["B", 0.047, 0.9724, 0.9152], ["O", 0.8198, 0.178, 0.8074], ["O", 0.1524, 0.658, 0.6917], ["O", 0.9116, 0.5937, 0.9132], ["O", 0.3022, 0.6466, 0.964], ["O", 0.8517, 0.4346, 0.7975], ["O", 0.7151, 0.3973, 0.7541], ["O", 0.6564, 0.3251, 0.6394], ["O", 0.4909, 0.4936, 0.9638], ["B", 0.0773, 0.2352, 0.8538], ["O", 0.9653, 0.012, 0.7806], ["O", 0.3128, 0.1763, 0.6431], ["O", 0.4081, 0.9012, 0.8595], ["O", 0.4794, 0.0871, 0.8063], ["O", 0.679, 0.878, 0.6424], ["B", 0.6851, 0.339, 0.7284], ["O", 0.9847, 0.4891, 0.9646], ["Sc", 0.3329, 0.9995, 0.9357], ["B", 0.2907, 0.9093, 0.7168], ["B", 0.4166, 0.5653, 0.7141], ["Sc", 0.1093, 0.0983, 0.8132], ["O", 0.8007, 0.9024, 0.7431], ["B", 0.8514, 0.4824, 0.7701], ["Sc", 0.4239, 0.792, 0.7407], ["O", 0.7262, 0.0392, 0.6833], ["O", 0.8845, 0.7786, 0.6879], ["O", 0.1712, 0.8206, 0.9616], ["O", 0.4515, 0.4467, 0.7177], ["O", 0.9431, 0.2869, 0.6873], ["O", 0.1829, 0.3488, 0.6418], ["B", 0.3557, 0.0925, 0.8086], ["B", 0.3155, 0.3195, 0.7222], ["O", 0.5332, 0.7157, 0.7123], ["Sc", 0.7797, 0.0389, 0.8561], ["Sc", 0.3207, 0.4912, 0.9395], ["O", 0.3639, 0.6719, 0.8319], ["O", 0.9333, 0.6776, 0.8644], ["O", 0.9523, 0.0635, 0.6936], ["O", 0.1142, 0.5724, 0.8331]]}, "structure_after_r2scan": {"lattice_angstrom": [[9.228, 5.328, 0.0], [-9.228, 5.328, 0.0], [0.0, 0.0, 45.322]], "sites_fractional": [["Si", 0.9952, 0.4964, 0.6045], ["Si", 0.1653, 0.8361, 0.6054], ["Si", 0.9994, 0.0009, 0.6041], ["Si", 0.1687, 0.3338, 0.6049], ["Si", 0.3289, 0.6654, 0.6049], ["Si", 0.3298, 0.1677, 0.6061], ["Si", 0.5024, 0.5034, 0.6048], ["Si", 0.6688, 0.8385, 0.6057], ["Si", 0.5054, 0.0008, 0.6054], ["Si", 0.6618, 0.3316, 0.6039], ["Si", 0.8332, 0.6659, 0.6046], ["Si", 0.8295, 0.1651, 0.6024], ["C", 0.1627, 0.6666, 0.5914], ["C", 0.3363, 0.0021, 0.5927], ["C", 0.1662, 0.1673, 0.5906], ["C", 0.3337, 0.5019, 0.591], ["C", 0.4989, 0.8319, 0.5915], ["C", 0.4965, 0.3333, 0.591], ["C", 0.6689, 0.6712, 0.5919], ["C", 0.8329, 0.0004, 0.5901], ["C", 0.6643, 0.1666, 0.5896], ["C", 0.8309, 0.4991, 0.5907], ["C", 0.9992, 0.833, 0.5909], ["C", 0.9999, 0.332, 0.5912], ["Si", 0.1655, 0.6666, 0.5495], ["Si", 0.3345, 0.0008, 0.5499], ["Si", 0.1669, 0.1671, 0.5492], ["Si", 0.3334, 0.5003, 0.5494], ["Si", 0.4998, 0.8328, 0.5495], ["Si", 0.4987, 0.3328, 0.5494], ["Si", 0.6671, 0.668, 0.5496], ["Si", 0.8332, 0.9997, 0.5489], ["Si", 0.6654, 0.1662, 0.5486], ["Si", 0.8331, 0.5, 0.5491], ["Si", 0.9999, 0.8328, 0.5493], ["Si", 0.0002, 0.3328, 0.5492], ["C", 0.1667, 0.5, 0.5353], ["C", 0.3333, 0.8333, 0.5353], ["C", 0.1667, 1.0, 0.5353], ["C", 0.3333, 0.3333, 0.5353], ["C", 0.5, 0.6667, 0.5353], ["C", 0.5, 0.1667, 0.5353], ["C", 0.6667, 0.5, 0.5353], ["C", 0.8333, 0.8333, 0.5353], ["C", 0.6667, 1.0, 0.5353], ["C", 0.8333, 0.3333, 0.5353], ["C", 0.0, 0.6667, 0.5353], ["C", 0.0, 0.1667, 0.5353], ["Si", 0.1667, 0.5, 0.4935], ["Si", 0.3333, 0.8333, 0.4935], ["Si", 0.1667, 1.0, 0.4935], ["Si", 0.3333, 0.3333, 0.4935], ["Si", 0.5, 0.6667, 0.4935], ["Si", 0.5, 0.1667, 0.4935], ["Si", 0.6667, 0.5, 0.4935], ["Si", 0.8333, 0.8333, 0.4935], ["Si", 0.6667, 1.0, 0.4935], ["Si", 0.8333, 0.3333, 0.4935], ["Si", 0.0, 0.6667, 0.4935], ["Si", 0.0, 0.1667, 0.4935], ["C", 0.1667, 0.6667, 0.4796], ["C", 0.3333, 0.0, 0.4796], ["C", 0.1667, 0.1667, 0.4796], ["C", 0.3333, 0.5, 0.4796], ["C", 0.5, 0.8333, 0.4796], ["C", 0.5, 0.3333, 0.4796], ["C", 0.6667, 0.6667, 0.4796], ["C", 0.8333, 0.0, 0.4796], ["C", 0.6667, 0.1667, 0.4796], ["C", 0.8333, 0.5, 0.4796], ["C", 0.0, 0.8333, 0.4796], ["C", 0.0, 0.3333, 0.4796], ["Si", 0.1667, 0.6667, 0.438], ["Si", 0.3333, 0.0, 0.438], ["Si", 0.1667, 0.1667, 0.438], ["Si", 0.3333, 0.5, 0.438], ["Si", 0.5, 0.8333, 0.438], ["Si", 0.5, 0.3333, 0.438], ["Si", 0.6667, 0.6667, 0.438], ["Si", 0.8333, 0.0, 0.438], ["Si", 0.6667, 0.1667, 0.438], ["Si", 0.8333, 0.5, 0.438], ["Si", 0.0, 0.8333, 0.438], ["Si", 0.0, 0.3333, 0.438], ["C", 1.0, 0.5, 0.4242], ["C", 0.1667, 0.8333, 0.4242], ["C", 0.0, 0.0, 0.4242], ["C", 0.1667, 0.3333, 0.4242], ["C", 0.3333, 0.6667, 0.4242], ["C", 0.3333, 0.1667, 0.4242], ["C", 0.5, 0.5, 0.4242], ["C", 0.6667, 0.8333, 0.4242], ["C", 0.5, 1.0, 0.4242], ["C", 0.6667, 0.3333, 0.4242], ["C", 0.8333, 0.6667, 0.4242], ["C", 0.8333, 0.1667, 0.4242], ["Si", 1.0, 0.5, 0.3824], ["Si", 0.1667, 0.8333, 0.3824], ["Si", 0.0, 0.0, 0.3824], ["Si", 0.1667, 0.3333, 0.3824], ["Si", 0.3333, 0.6667, 0.3824], ["Si", 0.3333, 0.1667, 0.3824], ["Si", 0.5, 0.5, 0.3824], ["Si", 0.6667, 0.8333, 0.3824], ["Si", 0.5, 1.0, 0.3824], ["Si", 0.6667, 0.3333, 0.3824], ["Si", 0.8333, 0.6667, 0.3824], ["Si", 0.8333, 0.1667, 0.3824], ["C", 0.1667, 0.6667, 0.3685], ["C", 0.3333, 0.0, 0.3685], ["C", 0.1667, 0.1667, 0.3685], ["C", 0.3333, 0.5, 0.3685], ["C", 0.5, 0.8333, 0.3685], ["C", 0.5, 0.3333, 0.3685], ["C", 0.6667, 0.6667, 0.3685], ["C", 0.8333, 0.0, 0.3685], ["C", 0.6667, 0.1667, 0.3685], ["C", 0.8333, 0.5, 0.3685], ["C", 0.0, 0.8333, 0.3685], ["C", 0.0, 0.3333, 0.3685], ["H", 0.1667, 0.6667, 0.3449], ["H", 0.3333, 0.0, 0.3449], ["H", 0.1667, 0.1667, 0.3449], ["H", 0.3333, 0.5, 0.3449], ["H", 0.5, 0.8333, 0.3449], ["H", 0.5, 0.3333, 0.3449], ["H", 0.6667, 0.6667, 0.3449], ["H", 0.8333, 0.0, 0.3449], ["H", 0.6667, 0.1667, 0.3449], ["H", 0.8333, 0.5, 0.3449], ["H", 0.0, 0.8333, 0.3449], ["H", 0.0, 0.3333, 0.3449], ["Si", 0.9981, 0.4972, 0.0009], ["Si", 0.1708, 0.831, 0.9985], ["Si", 0.0012, 1.0, 0.0066], ["Si", 0.1657, 0.3344, 0.9991], ["Si", 0.3304, 0.6637, 0.0001], ["Si", 0.3425, 0.1674, 0.9983], ["Si", 0.501, 0.4994, 0.0005], ["Si", 0.6645, 0.8285, 0.9981], ["Si", 0.5001, 0.9983, 0.9982], ["Si", 0.6694, 0.3332, 0.001], ["Si", 0.8328, 0.6675, 0.9996], ["Si", 0.8324, 0.1672, 0.9997], ["C", 0.1651, 0.6651, 0.014], ["C", 0.3333, 0.9986, 0.0132], ["C", 0.171, 0.1674, 0.012], ["C", 0.3337, 0.4987, 0.014], ["C", 0.5, 0.8316, 0.0127], ["C", 0.5018, 0.3335, 0.014], ["C", 0.6667, 0.6658, 0.014], ["C", 0.8325, 0.9983, 0.013], ["C", 0.6658, 0.1645, 0.014], ["C", 0.8345, 0.5018, 0.0141], ["C", 0.0036, 0.8333, 0.0131], ["C", 0.9999, 0.3317, 0.0142], ["Si", 0.1666, 0.6667, 0.0554], ["Si", 0.3335, 0.9997, 0.0549], ["Si", 0.1681, 0.1672, 0.0556], ["Si", 0.3334, 0.5002, 0.0554], ["Si", 0.4998, 0.8327, 0.0547], ["Si", 0.5004, 0.3331, 0.0555], ["Si", 0.6659, 0.666, 0.0553], ["Si", 0.8323, 0.9995, 0.0558], ["Si", 0.6661, 0.1662, 0.0553], ["Si", 0.8331, 0.5002, 0.0555], ["Si", 0.001, 0.8329, 0.0559], ["Si", 0.0, 0.3335, 0.0555], ["C", 0.1667, 0.5, 0.0693], ["C", 0.3333, 0.8333, 0.0693], ["C", 0.1667, 1.0, 0.0693], ["C", 0.3333, 0.3333, 0.0693], ["C", 0.5, 0.6667, 0.0693], ["C", 0.5, 0.1667, 0.0693], ["C", 0.6667, 0.5, 0.0693], ["C", 0.8333, 0.8333, 0.0693], ["C", 0.6667, 1.0, 0.0693], ["C", 0.8333, 0.3333, 0.0693], ["C", 0.0, 0.6667, 0.0693], ["C", 0.0, 0.1667, 0.0693], ["Si", 0.1667, 0.5, 0.1111], ["Si", 0.3333, 0.8333, 0.1111], ["Si", 0.1667, 1.0, 0.1111], ["Si", 0.3333, 0.3333, 0.1111], ["Si", 0.5, 0.6667, 0.1111], ["Si", 0.5, 0.1667, 0.1111], ["Si", 0.6667, 0.5, 0.1111], ["Si", 0.8333, 0.8333, 0.1111], ["Si", 0.6667, 1.0, 0.1111], ["Si", 0.8333, 0.3333, 0.1111], ["Si", 0.0, 0.6667, 0.1111], ["Si", 0.0, 0.1667, 0.1111], ["C", 0.1667, 0.6667, 0.125], ["C", 0.3333, 0.0, 0.125], ["C", 0.1667, 0.1667, 0.125], ["C", 0.3333, 0.5, 0.125], ["C", 0.5, 0.8333, 0.125], ["C", 0.5, 0.3333, 0.125], ["C", 0.6667, 0.6667, 0.125], ["C", 0.8333, 0.0, 0.125], ["C", 0.6667, 0.1667, 0.125], ["C", 0.8333, 0.5, 0.125], ["C", 0.0, 0.8333, 0.125], ["C", 0.0, 0.3333, 0.125], ["Si", 0.1667, 0.6667, 0.1667], ["Si", 0.3333, 0.0, 0.1667], ["Si", 0.1667, 0.1667, 0.1667], ["Si", 0.3333, 0.5, 0.1667], ["Si", 0.5, 0.8333, 0.1667], ["Si", 0.5, 0.3333, 0.1667], ["Si", 0.6667, 0.6667, 0.1667], ["Si", 0.8333, 0.0, 0.1667], ["Si", 0.6667, 0.1667, 0.1667], ["Si", 0.8333, 0.5, 0.1667], ["Si", 0.0, 0.8333, 0.1667], ["Si", 0.0, 0.3333, 0.1667], ["C", 1.0, 0.5, 0.1804], ["C", 0.1667, 0.8333, 0.1804], ["C", 0.0, 0.0, 0.1804], ["C", 0.1667, 0.3333, 0.1804], ["C", 0.3333, 0.6667, 0.1804], ["C", 0.3333, 0.1667, 0.1804], ["C", 0.5, 0.5, 0.1804], ["C", 0.6667, 0.8333, 0.1804], ["C", 0.5, 1.0, 0.1804], ["C", 0.6667, 0.3333, 0.1804], ["C", 0.8333, 0.6667, 0.1804], ["C", 0.8333, 0.1667, 0.1804], ["Si", 1.0, 0.5, 0.2222], ["Si", 0.1667, 0.8333, 0.2222], ["Si", 0.0, 0.0, 0.2222], ["Si", 0.1667, 0.3333, 0.2222], ["Si", 0.3333, 0.6667, 0.2222], ["Si", 0.3333, 0.1667, 0.2222], ["Si", 0.5, 0.5, 0.2222], ["Si", 0.6667, 0.8333, 0.2222], ["Si", 0.5, 1.0, 0.2222], ["Si", 0.6667, 0.3333, 0.2222], ["Si", 0.8333, 0.6667, 0.2222], ["Si", 0.8333, 0.1667, 0.2222], ["C", 0.1667, 0.6667, 0.2361], ["C", 0.3333, 0.0, 0.2361], ["C", 0.1667, 0.1667, 0.2361], ["C", 0.3333, 0.5, 0.2361], ["C", 0.5, 0.8333, 0.2361], ["C", 0.5, 0.3333, 0.2361], ["C", 0.6667, 0.6667, 0.2361], ["C", 0.8333, 0.0, 0.2361], ["C", 0.6667, 0.1667, 0.2361], ["C", 0.8333, 0.5, 0.2361], ["C", 0.0, 0.8333, 0.2361], ["C", 0.0, 0.3333, 0.2361], ["H", 0.1667, 0.6667, 0.2597], ["H", 0.3333, 0.0, 0.2597], ["H", 0.1667, 0.1667, 0.2597], ["H", 0.3333, 0.5, 0.2597], ["H", 0.5, 0.8333, 0.2597], ["H", 0.5, 0.3333, 0.2597], ["H", 0.6667, 0.6667, 0.2597], ["H", 0.8333, 0.0, 0.2597], ["H", 0.6667, 0.1667, 0.2597], ["H", 0.8333, 0.5, 0.2597], ["H", 0.0, 0.8333, 0.2597], ["H", 0.0, 0.3333, 0.2597], ["O", 0.0096, 0.8099, 0.8162], ["O", 0.8572, 0.5487, 0.6855], ["O", 0.2347, 0.3047, 0.7456], ["Sc", 0.5338, 0.3564, 0.9367], ["B", 0.5118, 0.0237, 0.8749], ["Sc", 0.1416, 0.6339, 0.9365], ["O", 0.9972, 0.0561, 0.851], ["O", 0.0103, 0.8471, 0.7474], ["B", 0.9362, 0.9144, 0.7548], ["O", 0.9835, 0.4743, 0.6406], ["O", 0.4248, 0.355, 0.8634], ["O", 0.6785, 0.5644, 0.9135], ["B", 0.8892, 0.138, 0.6872], ["B", 0.004, 0.7202, 0.8972], ["O", 0.9736, 0.2697, 0.8599], ["O", 0.152, 0.7543, 0.8985], ["O", 0.0024, 0.0008, 0.6394], ["Sc", 0.1248, 0.7924, 0.7776], ["Sc", 0.7685, 0.9826, 0.7845], ["O", 0.3703, 0.177, 0.9624], ["O", 0.1445, 0.2681, 0.8247], ["O", 0.8698, 0.16, 0.9047], ["O", 0.2494, 0.0062, 0.7905], ["O", 0.6709, 0.8232, 0.9626], ["B", 0.6825, 0.0103, 0.6513], ["O", 0.319, 0.5064, 0.6897], ["O", 0.1945, 0.0389, 0.9159], ["B", 0.2475, 0.642, 0.8195], ["B", 0.3207, 0.3222, 0.8845], ["B", 0.2378, 0.4298, 0.7553], ["O", 0.5099, 0.5067, 0.6403], ["O", 0.6596, 0.2687, 0.7051], ["O", 0.645, 0.1105, 0.8589], ["Sc", 0.8354, 0.3194, 0.939], ["O", 0.1701, 0.3387, 0.9636], ["O", 0.8292, 0.1714, 0.9643], ["B", 0.8583, 0.659, 0.6694], ["Sc", 0.3157, 0.826, 0.6655], ["B", 0.7674, 0.5076, 0.9102], ["O", 0.796, 0.1471, 0.6384], ["O", 0.6784, 0.3402, 0.965], ["O", 0.0125, 0.4107, 0.9063], ["Sc", 0.0257, 0.3628, 0.8109], ["Sc", 0.2683, 0.6822, 0.8733], ["B", 0.8617, 0.0286, 0.9117], ["O", 0.1774, 0.2657, 0.8787], ["O", 0.5911, 0.3508, 0.8297], ["O", 0.5309, 0.9908, 0.6429], ["O", 0.8423, 0.6887, 0.9644], ["O", 0.2935, 0.6088, 0.9092], ["O", 0.2664, 0.2056, 0.7002], ["O", 0.1446, 0.4269, 0.7755], ["O", 0.208, 0.9176, 0.6995], ["Sc", 0.7601, 0.8592, 0.697], ["Sc", 0.1452, 0.4832, 0.6687], ["O", 0.9663, 0.8262, 0.9068], ["O", 0.6863, 0.8942, 0.8242], ["B", 0.4583, 0.2959, 0.8408], ["O", 0.3448, 0.164, 0.8285], ["O", 0.4742, 0.0597, 0.9001], ["O", 0.2531, 0.8206, 0.7429], ["O", 0.4281, 0.915, 0.7065], ["Sc", 0.6875, 0.2409, 0.8215], ["Sc", 0.4861, 0.8665, 0.8166], ["O", 0.3697, 0.3606, 0.9126], ["B", 0.9673, 0.2926, 0.8906], ["Sc", 0.1293, 0.0275, 0.6716], ["Sc", 0.3657, 0.3641, 0.6654], ["B", 0.9756, 0.7438, 0.8404], ["O", 0.5606, 0.8889, 0.7726], ["O", 0.3093, 0.6651, 0.6411], ["O", 0.7021, 0.3602, 0.9099], ["O", 0.9689, 0.5888, 0.7567], ["O", 0.9628, 0.0186, 0.929], ["O", 0.3415, 0.5598, 0.7422], ["Sc", 0.7673, 0.7622, 0.9337], ["Sc", 0.8014, 0.3431, 0.6666], ["O", 0.2655, 0.7429, 0.7985], ["Sc", 0.0248, 0.7028, 0.7132], ["O", 0.4879, 0.9959, 0.9629], ["O", 0.174, 0.8527, 0.6417], ["O", 0.83, 0.659, 0.6407], ["O", 0.757, 0.9122, 0.8972], ["B", 0.0542, 0.968, 0.9164], ["O", 0.8288, 0.1687, 0.8061], ["O", 0.1575, 0.6541, 0.6913], ["O", 0.9169, 0.5875, 0.9129], ["O", 0.3071, 0.6448, 0.9643], ["O", 0.866, 0.4284, 0.7988], ["O", 0.7289, 0.3815, 0.7555], ["O", 0.6576, 0.3238, 0.6395], ["O", 0.497, 0.4937, 0.9639], ["B", 0.0848, 0.2164, 0.8538], ["O", 0.9728, 0.0014, 0.7803], ["O", 0.3129, 0.1705, 0.6427], ["O", 0.4246, 0.8909, 0.8607], ["O", 0.4925, 0.0737, 0.8063], ["O", 0.6804, 0.8763, 0.6423], ["B", 0.6937, 0.3292, 0.7294], ["O", 0.9901, 0.489, 0.9645], ["Sc", 0.3412, 0.9982, 0.936], ["B", 0.3009, 0.8993, 0.7171], ["B", 0.4227, 0.5554, 0.7132], ["Sc", 0.1149, 0.072, 0.8136], ["O", 0.8107, 0.8956, 0.742], ["B", 0.8647, 0.4733, 0.7712], ["Sc", 0.439, 0.7825, 0.7394], ["O", 0.7293, 0.0362, 0.6833], ["O", 0.902, 0.7827, 0.687], ["O", 0.177, 0.8211, 0.9619], ["O", 0.4527, 0.4338, 0.7163], ["O", 0.9461, 0.2843, 0.6871], ["O", 0.1848, 0.3461, 0.6414], ["B", 0.3693, 0.0806, 0.8074], ["B", 0.316, 0.308, 0.7213], ["O", 0.5431, 0.7049, 0.7113], ["Sc", 0.7898, 0.0268, 0.8572], ["Sc", 0.3255, 0.4867, 0.9402], ["O", 0.3713, 0.6591, 0.8324], ["O", 0.9457, 0.6815, 0.8648], ["O", 0.9548, 0.0603, 0.6934], ["O", 0.1219, 0.5584, 0.8348]]}, "definitions": "The barrier for holes is the channel's valence edge less the insulator's, and that for electrons is the insulator's conduction edge less the channel's. By our own rule, the glass's valence edge passes over one filled level for every 20 anions, which in oxides usually puts it 0.2 to 0.7 eV under the highest, and with nitrogen can put it further. Its conduction edge passes over up to as many empty levels that are spread over fewer than ten atoms.", "run_times": ["r²SCAN and HSE06 on the channel's crystal (8 atoms): 8 s on 16 vCPUs (Intel Xeon).", "melt, quench and vibrations of the glass with PET-MAD, 6 runs (120 atoms): 2,685 to 4,186 s each on 4 vCPUs (AMD EPYC).", "r²SCAN relaxation of the glass in the DFT code, 6 runs (120 atoms): 204 to 570 s each on 16 vCPUs (AMD EPYC, Intel Xeon).", "levels of the glass in the DFT code, once with HSE06 and twice with dielectric-dependent PBE0, 6 runs (120 atoms): 371 to 1,030 s each on 16 vCPUs (AMD EPYC, Intel Xeon).", "melt and quench of the insulator on the channel with PET-MAD, 10 runs (290 atoms): 714 to 3,155 s each on 16 vCPUs (AMD EPYC, Intel Xeon).", "r²SCAN relaxation of the stack in the DFT code, 10 runs (386 atoms): 198 to 707 s each on 16 vCPUs (AMD EPYC, Intel Xeon)."]}